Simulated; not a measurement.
{"material": "amorphous As₂₃Ga₂₃Ge₂₁Se₃₃", "nominal_atomic_percent": {"As": 23.0, "Ga": 23.0, "Ge": 21.0, "Se": 33.0}, "how_its_cells_were_made": "A learned potential (a NEP) cooled 6 melts of about 100 atoms (starting temperature 1200 K) at 0.7 K/ps, under 0.3 GPa, and another, PET-MAD, annealed them. VASP, in r²SCAN+rVV10 without spin, then relaxed each glass's atoms and volume at 0 K. The melts were cooled under a load, which was chosen to bring six trial glasses near their measured densities. So fast a quench leaves more disorder than a real glass has, and the composition may really crystallise or unmix.", "cell": "Number 3 of 6. One cell's values scatter about the glass's.", "atoms_in_the_cell": {"As": 23, "Ga": 23, "Ge": 21, "Se": 33}, "structure": {"method": "A learned potential's quench, last relaxed in r²SCAN+rVV10 by our DFT code.", "cubic_cell_side_angstrom": 13.543, "positions_angstrom": {"As": [[5.07, 9.75, 5.13], [9.06, 0.17, 9.95], [8.93, 7.94, 1.59], [6.71, 4.74, 2.48], [12.55, 6.97, 3.36], [11.82, 4.25, 1.2], [5.9, 1.01, 9.95], [4.25, 1.01, 6.45], [2.05, 9.63, 5.16], [0.08, 5.98, 1.33], [11.35, 8.65, 1.96], [2.19, 8.23, 7.19], [7.89, 9.86, 2.79], [3.55, 1.46, 9.37], [9.46, 10.17, 8.67], [2.07, 8.17, 3.21], [11.02, 3.78, 5.3], [4.07, 12.13, 7.26], [9.85, 11.35, 2.8], [11.4, 13.09, 9.57], [5.56, 9.07, 12.9], [8.63, 3.66, 5.88], [8.14, 11.01, 6.72]], "Ga": [[1.69, 10.02, 1.71], [11.49, 7.7, 7.43], [4.61, 8.2, 6.92], [10.02, 11.67, 5.27], [3.18, 4.85, 9.94], [9.77, 3.54, 12.03], [6.25, 1.75, 7.66], [1.98, 3.86, 0.4], [0.3, 11.09, 11.89], [8.05, 6.95, 5.56], [8.27, 13.1, 2.47], [13.32, 10.31, 4.98], [6.91, 10.92, 12.11], [3.29, 13.21, 13.28], [0.63, 13.08, 3.6], [1.84, 6.01, 6.36], [4.53, 5.79, 3.13], [8.07, 8.26, 9.14], [8.86, 0.55, 12.32], [6.16, 11.4, 8.35], [0.05, 6.29, 9.59], [6.98, 3.11, 10.6], [11.29, 1.63, 4.2]], "Ge": [[7.2, 7.29, 13.2], [3.59, 11.54, 1.5], [10.86, 5.15, 3.29], [1.78, 2.51, 4.69], [7.51, 2.84, 3.85], [12.61, 0.74, 11.37], [3.55, 1.59, 3.04], [12.57, 7.76, 13.43], [4.53, 8.23, 3.32], [7.43, 9.26, 5.18], [5.45, 9.83, 1.66], [7.97, 11.57, 10.01], [11.39, 1.66, 8.05], [8.61, 6.14, 3.26], [5.97, 5.04, 0.02], [11.4, 0.0, 6.04], [0.21, 2.64, 10.29], [5.5, 4.28, 7.7], [5.61, 1.28, 4.35], [10.86, 8.66, 11.71], [3.07, 12.59, 9.55]], "Se": [[3.08, 12.75, 3.56], [1.17, 9.1, 13.07], [11.48, 10.95, 12.28], [5.74, 6.08, 6.09], [2.5, 2.84, 11.23], [13.18, 11.14, 2.58], [0.75, 13.22, 13.04], [1.01, 11.41, 9.58], [5.7, 8.91, 8.98], [8.42, 1.39, 6.67], [2.25, 4.94, 4.14], [7.4, 12.75, 0.14], [12.66, 4.58, 11.03], [6.47, 12.7, 3.93], [5.61, 5.16, 10.05], [0.12, 12.6, 5.95], [9.17, 3.65, 9.75], [4.04, 1.8, 0.68], [9.28, 6.57, 7.62], [3.75, 5.86, 0.74], [8.33, 6.88, 11.14], [13.45, 1.73, 2.89], [4.24, 11.82, 11.53], [12.37, 8.4, 9.6], [11.21, 9.23, 5.51], [3.01, 4.17, 7.59], [9.26, 1.78, 2.52], [0.39, 2.04, 8.05], [2.19, 6.89, 10.41], [11.04, 1.54, 13.03], [13.03, 5.69, 7.26], [10.22, 5.42, 13.42], [7.63, 2.65, 12.91]]}}, "density": {"method": "The volume that VASP's r²SCAN+rVV10 gave after the learned potential's quench.", "known_error": "It was about 4% under the measured density in 32 chalcogenide glasses and films.", "g_per_cm3": 4.99}, "thermal_conductivity": {"method": "Calculated by the harmonic theory of Allen and Feldman, in r²SCAN+rVV10 without spin, by our plane-wave PAW DFT code. That relaxed the cell's atoms again at its volume, to 0.003 eV/Å, and found its force constants by perturbation theory, at 420 eV and Γ. They were interpolated to 4×4×4 wavevectors, with the long-ranged forces of the Born charges. A mode's diffusivity sums its couplings to the others by the heat flux, and we gave that sum's delta function a Gaussian's standard deviation of 0.49 meV, which is four spacings of the lower half of the modes. The modes have Bose–Einstein statistics, and the structure is frozen at every temperature. Anharmonicity, the long free paths of sound waves, any electrons' heat and a film's interfaces are left out.", "known_error": "It usually reads low, and it failed its check on changes. For about 35 chalcogenide glasses and films at room temperature, it gave a median of about 0.75 of the measured value, and 0.6 to 1.15 for eight in ten. Most bulk selenides read about 0.7, as did Ge₂Sb₂Te₅, the best-measured film, while one laboratory's films and two Te-rich glasses mostly read high. It followed the changes among bulk Ge–Ga–Se glasses, but among like tellurides it did worse than assuming none. Other temperatures are unchecked, and many such glasses soften or crystallise below 600 K.", "at_300_k_w_per_m_k": 0.223, "along_x_y_and_z_at_300_k_w_per_m_k": [0.237, 0.225, 0.206], "by_temperature_w_per_m_k": {"100 K": 0.193, "150 K": 0.21, "200 K": 0.217, "250 K": 0.221, "300 K": 0.223, "400 K": 0.225, "500 K": 0.226, "600 K": 0.227}}, "dielectric_response": {"method": "Perturbation theory in r²SCAN+rVV10 by our DFT code, on one shifted k-point, with the ions' part from the harmonic modes at Γ. One soft mode can dominate that part in a cell.", "known_error": "These weren't checked against measurements, and defect levels in a quenched cell's gap can inflate them. In 99 chalcogenide cells the electronic constant was a median 6% above that of a method in VASP, and the static one 9%. In this cell, the program warned that the k-points may be too few for this response.", "electronic_dielectric_constant": 13.4, "static_dielectric_constant": 18.9, "mean_born_charges_e": {"As": -0.65, "Ga": 2.42, "Ge": 1.37, "Se": -2.11}}, "run_times": ["r²SCAN+rVV10 relaxation, perturbation theory with a field and Allen–Feldman sums in our DFT code (100 atoms): 2,968 s on 16 vCPUs (AMD EPYC)."]}